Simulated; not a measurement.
{"formula": "Ti4Nb2In", "space_group": "C2/m", "property": "magnetic ordering temperature, exchange couplings and magnons", "method": {"name": "r²SCAN linear response, with a classical Monte Carlo", "program": "The DFT code and UppASD 6.0.2"}, "notes": ["The spins are turned slightly, with all the electrons free to relax, and the energy is mapped on E = −Σ J e·e over pairs of unit vectors, so a positive J favours parallel spins.", "The Curie–Weiss temperature is much rougher than an ordering temperature, and can have the wrong sign where couplings compete.", "A coupling's neighbours are the number of such pairs that an atom of its first site has, on average.", "An element's sites are numbered as they come in the structure.", "The remaining notes are on the crystal's structure and ground state.", "r²SCAN can give a metal moments that are too large, or that the real one lacks, and can choose the wrong order."], "caution": "Some of these results are doubtful; see the notes after them.", "structure": {"cell": {"a": 19.418, "b": 4.678, "c": 2.866, "beta": 101.49}, "sites": [["Ti", "4i", 0.1475, 0, 0.8708], ["Ti", "4i", 0.4256, 0, 0.5167], ["Nb", "4i", 0.2857, 0, 0.6877], ["In", "2a", 0, 0, 0]], "relaxed_in": "r²SCAN", "starting_structure": "a calculated one from the Alexandria database"}, "values": {"curie_temperature_K": 267, "mean_field_temperature_K": 532, "curie_weiss_temperature_K": 529, "model_keeps_the_order": true, "magnon_bandwidth_meV": 643, "mean_spins_with_what_they_induce_μB": {"Ti1": 0.96, "Ti2": 1.37}, "chief_couplings": [{"pair": "Ti1–Ti2", "distance_Å": 2.84, "neighbours": 2, "J_meV": 38.3}, {"pair": "Ti1–Ti2", "distance_Å": 3.4, "neighbours": 2, "J_meV": -20.5}, {"pair": "Ti1–Ti1", "distance_Å": 2.87, "neighbours": 2, "J_meV": 13.3}, {"pair": "Ti1–Ti1", "distance_Å": 4.55, "neighbours": 2, "J_meV": 11.1}, {"pair": "Ti2–Ti2", "distance_Å": 2.87, "neighbours": 2, "J_meV": 33.5}, {"pair": "Ti2–Ti2", "distance_Å": 2.91, "neighbours": 1, "J_meV": 53.2}, {"pair": "Ti2–Ti2", "distance_Å": 3.58, "neighbours": 1, "J_meV": -9.2}]}, "ground_state": {"method": "r²SCAN", "program": "dft", "energy_above_hull_meV_per_atom": 48, "magnetic_order": "ferromagnetic"}, "notes_on_the_results": {"notes": ["In this calculation it is a metal. The moment on In (0.11 μB) counts as induced, and not as a spin. Induced moments are by Hirshfeld's partitioning.", "All of one atom's couplings add up to: Ti1 +118, Ti2 +149 meV. The model fades them out between 12 and 24 Å, and each sum is of the faded ones, though the chief couplings are given whole.", "This order isn't quite stable in the model, but cooling it in UppASD finds nothing that is lower by a thousandth of its energy.", "In one direction its order has next to no stiffness, since its layers or chains are hardly coupled or since couplings cancel, and a lone layer or chain of such spins never quite orders. So the Monte Carlo's figure is only an estimate: the temperature at which the order spreads across the finite sample that was simulated, or across one of its layers. Whether and where the real crystal orders would depend on its anisotropy and on quantum fluctuations, which are left out. Couplings that oppose this order cancel 47% of those that favour it. The Monte Carlo's figure is sensitive to errors in that share.", "The magnons are from linear spin-wave theory without anisotropy, and some spins twist almost freely, at least in one direction, so no stiffness is given for the long waves. The higher magnons would be broadened by the electrons' spin flips.", "The response is on a k-mesh of 810 points, with a smearing of 0.1 eV.", "A metal's distant couplings converge slowly. In our test on 142 metals of up to 16 atoms, by the force theorem, a k-mesh 1.5 times as fine, with the couplings faded out by 36 Å, changed the mean-field temperature by a median 1%. It changed those stiffnesses and magnon speeds that we would give as values by a median 3%, and one in ten by over 14%, and it reversed the order's stability against small turns in 9 of the metals."]}, "run_times": {"this_property": ["r²SCAN single point (7 atoms, 112 k-points, spin-polarised, light settings): 10 s on 4 vCPUs (Intel Xeon).", "r²SCAN single point with exchange couplings (7 atoms, 810 k-points, spin-polarised): 33 min on 16 vCPUs (Intel Xeon).", "UppASD, classical Heisenberg Monte Carlo temperature scan with the model's ground state and spin waves (4 spins and 3,617 couplings per cell, supercells of some thousands of spins): 9.9 min on 4 vCPUs (AMD EPYC).", "Together these used 9.5 vCPU-hours."]}}